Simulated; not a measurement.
{"series": "The step along [1-11] between (110) terraces, on the (6 5 -1) faces of bcc crystals", "what_changes": "the crystal", "about": "These values are gathered from the members' own records, and the series may have further members that aren't given here. A pair of members is compared in the methods that have both. The methods disagree on it if two put it in opposite orders, each by more than any stated margin, and it's otherwise too close to tell if one is within that margin. Signs are counted likewise. A percentage is null where the mean size is within the margin. Agreement between methods doesn't show that they're right.", "quantities": [{"quantity": "the step's energy, in meV/Å", "methods_and_checks": ["Single points in VASP on PBEsol's structures, each stretched to the method's own bulk lattice, at 0 K and with no reconstruction. The slabs are about 18 Å thick, with 0.3 eV of smearing. The method missed our check against 13 measured step energies: r²SCAN+rVV10 was within 20% on Cu, Ag, Pt and Pb, but far off on TiN(111) and Nb(110). Its dipoles were 28% and 76% under two measured ones."], "members": [{"member": "Mo", "r²SCAN+rVV10": 178.8, "PBEsol": 167.9, "RPBE": 142.0, "LDA": 167.9}, {"member": "Nb", "r²SCAN+rVV10": 156.6, "PBEsol": 153.7, "RPBE": 131.3, "LDA": 156.5}, {"member": "Ta", "note": "In r²SCAN+rVV10, spin lowers the thinner slab by 7 meV for each period of step, so that method's values, which are without spin, aren't of its lowest state. The other methods weren't tried with spin.", "r²SCAN+rVV10": 191.3, "PBEsol": 181.7, "RPBE": 157.3, "LDA": 183.9}, {"member": "W", "r²SCAN+rVV10": 219.7, "PBEsol": 209.1, "RPBE": 179.7, "LDA": 211.4}], "agreement": {"margin": 3.0, "all methods": {"on_each_member's_sign": {"agree": 4, "disagree": 0}, "on_each_pair's_order": {"agree": 6, "disagree": 0}}, "PBEsol against r²SCAN+rVV10": {"on_each_member's_sign": {"agree": 4, "disagree": 0}, "on_each_pair's_order": {"agree": 6, "disagree": 0}, "mean_difference": -8.5, "mean_absolute_difference_as_percent_of_the_mean_size": 4.6, "mean_absolute_difference_in_changes_between_members_as_percent_of_their_mean_size": 12.4}, "RPBE against r²SCAN+rVV10": {"on_each_member's_sign": {"agree": 4, "disagree": 0}, "on_each_pair's_order": {"agree": 6, "disagree": 0}, "mean_difference": -34.0, "mean_absolute_difference_as_percent_of_the_mean_size": 18.2, "mean_absolute_difference_in_changes_between_members_as_percent_of_their_mean_size": 23.2}, "LDA against r²SCAN+rVV10": {"on_each_member's_sign": {"agree": 4, "disagree": 0}, "on_each_pair's_order": {"agree": 6, "disagree": 0}, "mean_difference": -6.67, "mean_absolute_difference_as_percent_of_the_mean_size": 3.6, "mean_absolute_difference_in_changes_between_members_as_percent_of_their_mean_size": 16.5}}}, {"quantity": "the step's dipole, in debye for each period", "methods_and_checks": ["Single points in VASP on PBEsol's structures, each stretched to the method's own bulk lattice, at 0 K and with no reconstruction. The slabs are about 18 Å thick, with 0.3 eV of smearing. The method missed our check against 13 measured step energies: r²SCAN+rVV10 was within 20% on Cu, Ag, Pt and Pb, but far off on TiN(111) and Nb(110). Its dipoles were 28% and 76% under two measured ones."], "members": [{"member": "Mo", "r²SCAN+rVV10": 0.17, "PBEsol": 0.159, "RPBE": 0.152, "LDA": 0.152}, {"member": "Nb", "r²SCAN+rVV10": 0.325, "PBEsol": 0.279, "RPBE": 0.291, "LDA": 0.255}, {"member": "Ta", "note": "In r²SCAN+rVV10, spin lowers the thinner slab by 7 meV for each period of step, so that method's values, which are without spin, aren't of its lowest state. The other methods weren't tried with spin.", "r²SCAN+rVV10": 0.406, "PBEsol": 0.345, "RPBE": 0.359, "LDA": 0.316}, {"member": "W", "r²SCAN+rVV10": 0.176, "PBEsol": 0.152, "RPBE": 0.152, "LDA": 0.143}], "agreement": {"margin": 0.02, "all methods": {"on_each_member's_sign": {"agree": 4, "disagree": 0}, "on_each_pair's_order": {"agree": 5, "disagree": 0, "too_close_to_tell": 1}}, "PBEsol against r²SCAN+rVV10": {"on_each_member's_sign": {"agree": 4, "disagree": 0}, "on_each_pair's_order": {"agree": 5, "disagree": 0, "too_close_to_tell": 1}, "mean_difference": -0.0355, "mean_absolute_difference_as_percent_of_the_mean_size": 13.2, "mean_absolute_difference_in_changes_between_members_as_percent_of_their_mean_size": 20.1}, "RPBE against r²SCAN+rVV10": {"on_each_member's_sign": {"agree": 4, "disagree": 0}, "on_each_pair's_order": {"agree": 5, "disagree": 0, "too_close_to_tell": 1}, "mean_difference": -0.0308, "mean_absolute_difference_as_percent_of_the_mean_size": 11.4, "mean_absolute_difference_in_changes_between_members_as_percent_of_their_mean_size": 11.3}, "LDA against r²SCAN+rVV10": {"on_each_member's_sign": {"agree": 4, "disagree": 0}, "on_each_pair's_order": {"agree": 5, "disagree": 0, "too_close_to_tell": 1}, "mean_difference": -0.0528, "mean_absolute_difference_as_percent_of_the_mean_size": 19.6, "mean_absolute_difference_in_changes_between_members_as_percent_of_their_mean_size": 29.5}}}]}